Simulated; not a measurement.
{"formula": "CoFe(PO4)2", "space_group": "P2_1/m", "property": "relaxed structure and formation energy", "method": {"name": "r²SCAN+U (U = 2.3 eV on Co and 2.5 eV on Fe)", "program": "dft", "known_error": "On oxides and halides with a U in our tests, it missed measured formation enthalpies by 0.03 eV per atom and volumes by 1% on average. Its competing phases and elements may have used any of our builds. Put on one zero, their energies agreed within 0.13 meV per atom in nine of ten, but about one magnetic run in fifty ended in another state."}, "notes": ["A learned potential took the relaxation's first steps, and DFT finished it. No distortion of lower symmetry was looked for, except any that an order of spins or orbitals brings, so the crystal may be unstable against one.", "The hull is built from a list of measured and predicted phases of these elements, in the same method. Most of those were relaxed by a learned potential and then loosely by DFT, which in a few left the potential's cell as it was.", "The energies of the metals with a U, and of O₂, F₂ and Cl₂, each have a shift that is fitted to measured formation enthalpies.", "A label such as P1 counts that element's sites, in the structure's order.", "The formation energy is relative to Co's fitted energy, Fe's fitted energy, black P (measured enthalpies usually start from red P or else from white P, which lies higher) and O₂'s fitted energy.", "Its gap is called direct or indirect in the zone of the magnetic cell, which is twice as large as the crystal's primitive cell and folds its bands.", "In our tests on oxides, the gap in r²SCAN with a U missed measured ones by 0.5 eV on average, and was about as often too wide as too narrow.", "r²SCAN+U can choose the wrong magnetic order, or give one to a crystal that really has none."], "caution": "Some of these results are doubtful; see the notes after them.", "structure": {"cell": {"a": 4.807, "b": 5.821, "c": 9.728, "beta": 91.1}, "sites": [["Co", "2e", 0.0424, 0.25, 0.2274], ["Fe", "2e", 0.4467, 0.25, 0.7289], ["P", "2e", 0.6033, 0.25, 0.4051], ["P", "2e", 0.8929, 0.25, 0.9078], ["O", "2e", 0.2019, 0.25, 0.883], ["O", "2e", 0.2896, 0.25, 0.3759], ["O", "2e", 0.656, 0.25, 0.5587], ["O", "2e", 0.8437, 0.25, 0.0632], ["O", "4f", 0.2604, 0.5449, 0.163], ["O", "4f", 0.2507, 0.544, 0.6671]], "relaxed_in": "r²SCAN+U (U = 2.3 eV on Co and 2.5 eV on Fe)", "before_relaxation": {"source": "a calculated one from the Materials Project", "space_group": "P2_1/m", "cell": {"a": 4.822, "b": 5.848, "c": 9.904, "beta": 90.52}, "sites": [["Co", "2e", 0.0613, 0.25, 0.2181], ["Fe", "2e", 0.4628, 0.25, 0.7249], ["P", "2e", 0.5892, 0.25, 0.3991], ["P", "2e", 0.9236, 0.25, 0.9077], ["O", "2e", 0.2349, 0.25, 0.8888], ["O", "2e", 0.2694, 0.25, 0.3822], ["O", "2e", 0.6508, 0.25, 0.5509], ["O", "2e", 0.8389, 0.25, 0.0566], ["O", "4f", 0.2273, 0.5469, 0.1713], ["O", "4f", 0.2683, 0.5441, 0.6741]]}}, "values": {"formation_energy_eV_per_atom": -2.049, "energy_above_hull_meV_per_atom": 31, "band_gap_eV": 1.58, "gap_is_direct": true, "least_direct_gap_eV": 1.58, "density_g_per_cm3": 3.72, "volume_Å3_per_atom": 11.34, "magnetic_order": "antiferromagnetic", "kind_of_order_is_decided_in_this_method": false, "net_moment_μB_per_formula_unit": 0.0, "dimensions_of_bonding": 3, "is_polar": false, "nearest_neighbours_Å": {"P–O": 1.51, "Co–O": 1.85, "Fe–O": 1.92}, "neighbours": {"Co": "6 O (2 at 1.85, 2 at 2.11 and 2 at 2.13 Å, the nearest two 171° apart) [CoO₆ octahedron, uneven bonds, angles 69 to 109°]", "Fe": "6 O at 1.92 to 2.11 Å [FeO₆ octahedron, angles 69 to 114°]", "P1 and P2": "4 O at 1.51 to 1.56 Å", "O1 and O3": "1 P at 1.51 Å and 1 Fe at 1.92 to 1.95 Å (P–O–Fe 138 to 139°)", "O2 and O4": "1 P at 1.53 to 1.54 Å and 1 Co at 1.85 Å (P–O–Co 139 to 140°)", "O5 and O6": "1 P at 1.56 Å, 1 Fe at 2.04 to 2.11 Å and 1 Co at 2.11 to 2.13 Å"}, "shortest_distances_of_other_pairs_Å": {"Co–Fe": 3.77}, "lowest_mixture_of_other_formulas": [{"formula": "Co3Fe4(PO4)6", "space_group": "P-1", "share_of_atoms": 0.771, "formation_energy_eV_per_atom": -2.156, "structure_is_from": "the Materials Project"}, {"formula": "CoP2O6", "space_group": "C2/c", "share_of_atoms": 0.188, "formation_energy_eV_per_atom": -2.231, "structure_is_from": "the Materials Project"}, {"formula": "O2", "share_of_atoms": 0.042}], "energy_above_that_mixture_meV_per_atom": 31}, "notes_on_the_results": {"notes": ["Through its 6 O, Co shares an edge with 1 P, and corners with 4 Fe and 4 P. Through its 6 O, Fe shares an edge with 1 P, and corners with 4 Co and 4 P. Through its 4 O, P1 shares an edge with 1 Co, and corners with 1 Co and 3 Fe. Through its 4 O, P2 shares an edge with 1 Fe, and corners with 3 Co and 1 Fe.", "No other structure of this formula was found to lie lower.", "Occupations of the d shells' natural orbitals, out of 1 for each spin, with U = 2.3 eV on Co and 2.5 eV on Fe: Co, majority 1.00 × 3, 0.99 × 2 and minority 1.00, 0.31, 0.20, 0.18, 0.17; Fe, majority 1.00 × 2, 0.99 × 3 and minority 0.23, 0.22, 0.10 × 2, 0.09.", "The electrons with a U may settle in several states, and this is the lowest that a search found in this cell."]}, "run_times": {"relaxation_and_ground_state": ["The learned potential PET-OMat, first guess at the structure, which DFT may not use (24 atoms): 16 s on 4 vCPUs (AMD EPYC).", "r²SCAN+U single point, 29 runs: from 5 s (24 atoms, 24 k-points, light settings) to 71 s (48 atoms, 12 k-points, spin-polarised, light settings) on 4 vCPUs, summing to 12 min.", "r²SCAN+U single point, 11 runs (spin-polarised): from 9 s (48 atoms, 12 k-points, light settings) to 49 s (48 atoms, 84 k-points) on 16 vCPUs, summing to 3.4 min.", "r²SCAN+U search for the lowest filling of the orbitals, 2 runs (spin-polarised, light settings): 37 s (48 atoms, 9 k-points) and 66 s (24 atoms, 12 k-points) on 4 vCPUs (Intel Xeon 6975P-C).", "r²SCAN+U relaxation (24 atoms, 36 k-points, spin-polarised, 7 steps): 14 s on 16 vCPUs (AMD EPYC).", "r²SCAN+U relaxation, 2 runs (spin-polarised): 29 s (24 atoms, 36 k-points, 6 steps) and 1.9 min (48 atoms, 16 k-points, 8 steps) on 4 vCPUs (Intel Xeon).", "r²SCAN+U single point with band energies (48 atoms, 84 k-points, bands at 73 k-points, spin-polarised): 87 s on 16 vCPUs (AMD EPYC).", "r²SCAN+U single point with band energies (48 atoms, 84 k-points, bands at 24 k-points, spin-polarised): 4 s on one H100 GPU.", "Together these used 2.5 vCPU-hours and 4 s of an H100."]}}